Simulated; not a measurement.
{"formula": "PtS2", "space_group": "P-3m1", "property": "the gap and the moments in a hybrid functional", "method": {"name": "a hybrid functional, starting from the crystal as relaxed in r²SCAN+rVV10", "program": "dft", "settings": {"hybrid": "r2SCANh"}, "run_in": "r²SCANh", "as_run": ["The DFT code calculated the crystal as relaxed in r²SCAN+rVV10, with no atom moved, in r²SCANh, which has 10% exact exchange at every range, with the rest of exchange and correlation from r²SCAN."], "in_general": "Bands and any moments are made self-consistent in the hybrid from the ground state's magnetic order, with atoms held and without spin–orbit coupling. The less a crystal screens, the more exact exchange it needs. In our tests against 125 nonmagnetic solids' measured gaps, HSE06 was mostly nearer where PBE0 gave under 5 eV, which averaged 0.5 too wide. PBE0 was nearer above. Beyond 6.5 eV both fell short. The DFT code gives the levels and the moments, and our own scripts find the band edges among them."}, "notes": ["The DFT code calculated the crystal as relaxed in r²SCAN+rVV10, with no atom moved, in r²SCANh, which has 10% exact exchange at every range, with the rest of exchange and correlation from r²SCAN."], "structure": {"cell": {"a": 3.552, "c": 5.127}, "sites": [["Pt", "1a", 0, 0, 0], ["S", "2d", "1/3", "2/3", 0.2391]], "relaxed_in": "r²SCAN+rVV10", "starting_structure": "a measured one from the Crystallography Open Database"}, "values": {"band_gap_by_r²SCANh_in_eV": 1.25}, "notes_on_the_results": {"notes": ["Band gap (r²SCANh): 1.25 eV, indirect, from Γ to a point near k = (0, 0.28, 0.29). The least direct gap is 1.56 eV, at a point near k = (0, 0.26, 0.28). r²SCAN+rVV10's own gap is 0.78 eV, from a point near k = (0, 0.17, 0.17) to a point near k = (0, 0.28, 0.29), and its least direct gap is 1.03 eV. Here k is in the reciprocal axes of the conventional cell."]}, "run_times": {"this_calculation": ["r²SCANh single point, 2 runs (3 atoms, 288 k-points): 18 to 27 s each on 16 vCPUs.", "r²SCANh single point with band energies (3 atoms, 288 k-points, bands at 3 k-points): 44 s on 16 vCPUs (Intel Xeon).", "Together these used 24 vCPU-minutes."]}}